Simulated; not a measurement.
{"formula": "AgCrSe2", "space_group": "R-3m", "property": "magnetocrystalline anisotropy and orbital moments", "method": {"name": "r²SCAN with spin–orbit coupling, in the projected form, by second variation", "program": "dft", "known_error": "On insulators with first-row d³ or high-spin d⁵ ions in our tests, it missed the measured anisotropy by up to 0.35 meV per magnetic atom. On eight of those in the DFT code, second variation missed by up to 0.13 meV, which was half of that crystal's measured value, and gave the wrong sign for one with a tiny anisotropy. r²SCAN has no unique form for spins that can tilt. On 60 random magnets with small cells, in the DFT code but with older PAW data and coarser k-meshes, the spin–orbit part in its multicollinear form, which we trust less, differed from the projected form's by a median of 21%, and had the other sign for 6. In the projected form, second variation came within 10% of self-consistent runs for 56 of the 58 of those that had both."}, "notes": ["These values belong to the calculated collinear order, which may well not be the real one, and another order would have others.", "The anisotropy is for 0 K, and includes the dipolar energy. We haven't tested the orbital moments against measurements.", "The remaining notes are on the crystal's structure and ground state.", "The crystal lies 33 meV per atom above another structure of this formula, a measured one (COD 9012117) in space group R3m.", "r²SCAN can choose the wrong magnetic order, or give one to a crystal that really has none."], "caution": "Some of these results are doubtful; see the notes after them.", "structure": {"cell": {"a": 3.72, "c": 19.918}, "sites": [["Ag", "3a", 0, 0, 0], ["Cr", "3b", 0, 0, 0.5], ["Se", "6c", 0, 0, 0.2372]], "relaxed_in": "r²SCAN", "starting_structure": "a calculated one from the Alexandria database"}, "values": {"anisotropy_constant_MJ_per_m3": -0.087, "anisotropy_energy_meV_per_magnetic_atom": -0.043, "easy_plane_at_right_angles_to": "c", "direction_is_clear_of_the_known_error": false, "orbital_moments_μB": {"spins along c": {"Cr": 0.0, "Se": 0.005}, "spins along a": {"Cr": -0.006, "Se": 0.003}}}, "ground_state": {"method": "r²SCAN", "program": "dft", "energy_above_hull_meV_per_atom": 33, "magnetic_order": "antiferromagnetic"}, "notes_on_the_results": {"notes": ["In the calculated order, spins are parallel out to 6.44 Å, and opposed in all of the Cr–Cr pairs at 6.98 Å and in none at 7.44 Å. The real crystal's pattern can be another.", "Spin–orbit coupling is added to the collinear state by second variation. In r²SCAN the spin moments within atomic spheres are Cr ±3.00, Se ±0.10 μB. Without spin–orbit coupling, and on a rough k-mesh, the gap is about 0.5 eV.", "The spins come out lying in the plane at right angles to c. Along c they cost 0.043 meV per magnetic atom more, so K = −0.087 MJ/m³, to within about 0.001 from the k-points and their smearing. K is less than semilocal functionals usually miss by in an insulator, so which direction is easier isn't settled.", "In meV per magnetic atom, the energy along a less that along c is made of +0.041 from spin–orbit coupling in second variation and −0.084 from the dipolar fields between the atoms (without a sample's shape). Half the change in each element's spin–orbit energy is Ag +0.006, Cr −0.020, Se +0.056. That splits what two elements cause together equally between them, and would add up to the first part if second order were exact.", "Orbital moments are means over a site's atoms, projected on orthogonalised (Löwdin) atomic orbitals, in second variation, and positive where parallel to the atom's spin.", "The dipolar part is summed over the spin density of the run without spin–orbit coupling. It leaves out each atom's field on itself, taking an atom to be all the points that lie nearest to it. With touching spheres as the atoms, it would be −0.083 meV per magnetic atom, in place of −0.084.", "In its projected form, r²SCAN sees the spin density only along the direction that is being tested, so a tilt of the spins away from that direction has no exchange field.", "The finest k-mesh has 784 points, with a smearing of 0.05 eV. The directions are compared by their free energies at that smearing. The PAW data and the cutoff, of 528 eV, are the defaults of the DFT code.", "The remaining notes are on the crystal's structure and ground state.", "Without a U, the gap in r²SCAN of a compound with moments on an open d shell can be several times too narrow."]}, "run_times": {"this_property": ["r²SCAN single point (8 atoms, 98 k-points, spin-polarised): 32 s on 4 vCPUs (Intel Xeon).", "NumPy and SciPy, dipolar sum over the spin density: 10 s on 4 vCPUs (Intel Xeon).", "r²SCAN single point with force-theorem magnetic anisotropy, continued from the converged state, 2 runs (8 atoms, 98 k-points, spin-polarised): 83 s and 3.1 min (784-point k-mesh for the non-self-consistent bands) on 4 vCPUs (Intel Xeon).", "Together these used 21 vCPU-minutes."]}}